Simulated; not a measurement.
{"formula": "AuGaAl", "space_group": "F-43m", "property": "plasma frequency and Fermi velocity", "method": {"name": "r²SCAN", "program": "The DFT code and BoltzTraP2 26.3.1", "known_error": "In our tests on 28 metals, its plasma frequencies missed the measured ones by 13% in the median and were mostly too high, most of all in the magnets Fe and FeSn, at 1.7 and 2.6 times the measured."}, "notes": ["BoltzTraP2 interpolated the bands from 145 irreducible k-points. The sums over the Fermi surface are at 300 K, without spin–orbit coupling. The plasma frequency is Drude's, unscreened. All electrons are taken to have one mean free path λ, which isn't calculated. Correlations that make electrons heavier are left out."], "values": {"plasma_frequency_eV": 8.11, "rms_fermi_velocity_1e5_m_per_s": 12.9, "resistivity_times_mean_free_path_1e-16_ohm_m2": 10.0}, "structure": {"cell": {"a": 6.03}, "sites": [["Au", "4a", 0, 0, 0], ["Ga", "4c", 0.25, 0.25, 0.25], ["Al", "4d", 0.75, 0.75, 0.75]], "relaxed_in": "r²SCAN", "starting_structure": "a calculated one from the Alexandria database"}, "ground_state": {"method": "r²SCAN", "program": "dft", "energy_above_hull_meV_per_atom": 3, "magnetic_order": "none"}, "notes_on_the_results": {"notes": ["On their own k-mesh, these sums have 0.28 states per eV and atom at the Fermi level."]}, "run_times": {"this_property": ["r²SCAN single point with band energies, 3 runs (3 atoms, 9×9×9 k-mesh): from 7 s (bands at 56 k-points) to 10 s (bands at 320 k-points) on 4 vCPUs (AMD EPYC), summing to 26 s.", "BoltzTraP2, band interpolation and Boltzmann transport, 2 runs (3 atoms, 3 bands): 6 s (56 irreducible k-points) and 7 s (145 irreducible k-points) on 4 vCPUs (Intel Xeon).", "Together these used 2.6 vCPU-minutes."]}}